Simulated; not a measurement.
{"formula": "Hf2Fe5SiB2", "space_group": "P4/mbm", "property": "electric field gradients and quadrupole couplings", "method": {"name": "r²SCAN", "program": "dft", "known_error": "In our tests on 74 crystals, none a known magnet or with a U, 83 quadrupole couplings lay typically 10% from the measured ones, but small ones can be far off, and in four salts with nearly degenerate d orbitals Fe's Mössbauer splittings were mostly 1.6 to 3 times too large."}, "notes": ["The gradients are for atoms at rest. Vzz is the tensor's principal value of largest size. A coupling is the size of eQVzz/h, for the isotope's tabulated quadrupole moment Q (Stone, IAEA, INDC(NDS)-0833, 2021). A site's number counts its element's sites in the structure's order.", "Spin–orbit coupling is left out, which can move the gradients at and beside Hf. In our tests it moved some heavy elements' by next to nothing, and Bi's in Bi₂Se₃ by over half.", "The gradients are those of the magnetic state, whose order, uneven filling of the orbitals or slight distortion can give a site a gradient or an asymmetry that the structure's symmetry forbids. Where it makes a site's atoms differ, the largest is given. An NQR line leaves out the hyperfine field of that order, which would split it.", "The remaining notes are on the crystal's structure and ground state.", "r²SCAN puts the magnetic metals Cr, Fe and Co too low in energy beside many of their compounds, so one that has been made can seem unstable, most of all where that element is among its competing phases.", "r²SCAN can give a metal moments that are too large, or that the real one lacks, and can choose the wrong order."], "caution": "Some of these results are doubtful; see the notes after them.", "structure": {"cell": {"a": 8.622, "c": 3.028}, "sites": [["Hf", "4g", 0.1771, 0.6771, 0], ["Fe", "2c", 0, 0.5, 0.5], ["Fe", "8j", 0.0653, 0.2165, 0.5], ["Si", "2a", 0, 0, 0], ["B", "4g", 0.38, 0.88, 0]], "relaxed_in": "r²SCAN", "starting_structure": "a calculated one from the Alexandria database"}, "values": {"sites": {"Hf": {"Vzz_1e21_V_per_m2": -13.7, "asymmetry": 0.86, "isotope": "177Hf", "quadrupole_coupling_size_MHz": 1118, "highest_NQR_line_MHz": 221}, "Fe1": {"Vzz_1e21_V_per_m2": 2.0, "asymmetry": 0.29}, "Fe2": {"Vzz_1e21_V_per_m2": 2.54, "asymmetry": 0.57}, "Si": {"Vzz_1e21_V_per_m2": 1.71, "asymmetry": 0.43}, "B": {"Vzz_1e21_V_per_m2": -0.14, "asymmetry": 0.47, "Vzz_axis": "along c", "isotope": "11B", "quadrupole_coupling_size_MHz": 0.141, "highest_NQR_line_MHz": 0.073}}}, "ground_state": {"method": "r²SCAN", "program": "dft", "energy_above_hull_meV_per_atom": 181, "magnetic_order": "ferrimagnetic", "kind_of_order_is_decided_in_this_method": false}, "notes_on_the_results": {"notes": ["By Löwdin's projections, B's p orbital along the axis of Vzz holds 0.93 electrons, and the two across it 0.95 each on average. These counts move charge from anions to cations, so they compare only between sites with like neighbours, and to about 0.03 electron. In our tests an imbalance of under 0.2 electron followed the gradient poorly.", "At Hf, Fe1, Fe2 and Si, a coarser mesh of k-points may change the gradient by up to a quarter, or by 0.04 × 10²¹ V/m² where it is small.", "Where the asymmetry is near 1, Vzz's sign and axis say little.", "The remaining notes are on the crystal's structure and ground state.", "The magnetic order is undecided, since the lowest states are too close to rank with confidence.", "In its magnetic order, a distortion strains the crystal by up to 0.9% and shifts atoms by up to 0.04 Å, which is averaged out in the structure that is given."]}, "run_times": {"this_property": ["r²SCAN single point with electric field gradients, 2 runs (20 atoms, spin-polarised): 70 s (400 k-points) and 3.2 min (864 k-points) on 16 vCPUs (AMD EPYC).", "r²SCAN single point (20 atoms, 384 k-points, spin-polarised): 3.1 min on 16 vCPUs (Intel Xeon).", "Together these used 2.0 vCPU-hours."]}}